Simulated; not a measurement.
{"formula": "Ca2Ni3SnGe", "space_group": "Pmma", "property": "optical response and colour of a metal", "method": {"name": "r²SCAN", "program": "dft", "known_error": "In our tests on 21 metals, its reflectance near 633 nm missed the measured one by 4 percentage points in the median, but by 19 to 28 in copper, TiN and AuAl₂, and in an earlier test by 38 in VN."}, "notes": ["The spectrum is that of independent particles, without local fields or spin–orbit coupling. The free electrons' damping isn't calculated, but taken as 0.1 eV. The transitions between bands are smeared by 0.1 eV, and their lifetimes, which would smooth peaks and dips, are left out.", "A reflectance is a flat surface's at normal incidence, and the colour is that of its mirror reflection in daylight. They and ε are means over polarisations. The film is free-standing and has that mean ε, and the sunlight is AM1.5G. The sphere is far smaller than the wavelength, and a value for a range is a mean over photon energy.", "The lowest plasmon is taken as the first energy at which ε₁ rises through zero with an ε₂ under 2, or under 5 if that zero is sharp. The strongest peak of energy loss can lie far higher. Over 8 eV ε₁ often grazes zero, so the plasmon can be many eV wide, and another zero could have counted. Its energy hasn't been tested against measurement."], "structure": {"cell": {"a": 8.977, "b": 4.19, "c": 7.122}, "sites": [["Ca", "2a", 0, 0, 0], ["Ca", "2f", 0.25, 0.5, 0.3309], ["Ni", "2e", 0.25, 0, 0.7069], ["Ni", "4j", 0.0835, 0.5, 0.6616], ["Sn", "2c", 0, 0, 0.5], ["Ge", "2f", 0.25, 0.5, 0.9066]], "relaxed_in": "r²SCAN", "starting_structure": "a calculated one, made by putting other elements into a structure from the Materials Project or the Crystallography Open Database and relaxing it with the learned potential PET-OMat"}, "values": {"unscreened_plasma_energy_of_free_electrons_eV": 2.78, "least_unscreened_plasma_energy_over_polarisations_eV": 1.22, "polarisation_of_plasmon_and_onset": "along b", "lowest_plasmon_eV": 13.37, "interband_onset_eV": null, "reflectance_percent": {"450 nm": 49, "550 nm": 54, "633 nm": 57, "650 nm": 58}, "permittivity_at_633_nm": {"ε1": -4.7, "ε2": 15}, "interband_ε2": {"0.5 eV": 51, "0.75 eV": 31, "1 eV": 26, "1.25 eV": 34, "1.5 eV": 23, "2 eV": 14, "3 eV": 6.0, "5 eV": 5.8}, "plasmonic_quality_−ε1/ε2_at_633_nm": 0.32, "colour_CIELAB": {"L*": 79, "a*": -2, "b*": 5, "C*": 5}, "sunlight_absorbed_by_an_opaque_piece_percent": 43, "daylight_through_a_10_nm_film_percent": 32, "width_of_hyperbolic_range_eV": 0.0, "absorption_of_a_small_sphere_in_water_um2_per_um3": {"400 to 700 nm": 28, "700 to 1350 nm": 5.6}, "mean_interband_ε2_from_800_to_2500_nm": 31}, "ground_state": {"method": "r²SCAN", "program": "dft", "energy_above_hull_meV_per_atom": 26, "magnetic_order": "none"}, "notes_on_the_results": {"notes": ["The free electrons' plasma energy is 2.78 eV (3.1 along a, 3.5 along b and 1.2 along c). The plasmon is given for light polarised along b, where the crystal conducts best. That polarisation's ε₁ first rises through zero at 3.44 eV, but with an ε₂ of 4.9 that is too damped to count as a plasmon. With such a loss a zero counts only if its width is under a fifth of its energy, and this one's width is 1.91 eV. The lowest zero that is sharp, or has little loss, is the plasmon at 13.37 eV.", "Up to 8 eV, the mean ε₂ of the transitions between bands has a local peak of 6.6 at 4.6 eV. For light polarised along b, the ε₂ of the transitions between bands is already over 1 at 0.3 eV, the lowest energy that is looked at, so no onset is given. A clear window, in which it stays under 1 just above the plasmon, is looked for only where the plasmon lies under 5 eV.", "At 633 nm, depending on the polarisation, it reflects 59% along a, 59% along b and 52% along c, a contrast of 6 points by the unrounded values.", "Between 0.5 and 5 eV, a small sphere of it in water absorbs with its most prominent peak at 3.11 eV, where its cross-section for each volume is 50 μm² per μm³ and ε is −2.2 + 5.4i for the polarisation that absorbs most. By 5 eV that cross-section has risen further, to 70. The sphere's plasmon needs ε₁ near −3.5 and a small ε₂.", "From 0.3 eV, the lowest energy that is looked at, to 1.33 eV, ε₁ is negative for one polarisation and positive for another, and that is the widest of several such stretches. But to count as hyperbolic it has to be larger in size than ε₂ in both, and no such range is 0.05 eV wide. Within that stretch it comes nearest at 0.68 eV, where ε is −2.5 + 32i along a, −35 + 52i along b and 23 + 26i along c."]}, "run_times": {"this_property": ["r²SCAN single point with independent-particle optics (14 atoms, 240 k-points, 120-point k-mesh for the optics, 232 bands, k·p interpolation between the k-points): 3.9 min on 4 vCPUs (AMD EPYC)."]}}